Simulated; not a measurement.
{"title": "Br₂ breaking its Br–Br bond, on bare bixbyite In₂O₃(111)", "sort": "an etchant's dissociation", "process": "chemical etching, by neutral molecules or atoms in a vacuum, with no ions, light or solvent", "equation": "the surface + Br₂(g) → Br (on 1 O) + Br (on 2 In)", "notation": "A star marks an atom that is bound to the rest of the solid, a dot a dangling bond, and (g) one molecule or atom in the gas.", "surface": "bare bixbyite In₂O₃(111).", "molecules": ["Br₂, bromine"], "series": [{"series": "A molecule breaks one of its bonds on a bare surface (the surface: bare bixbyite In₂O₃(111))", "what_changes": "the etchant", "here": "Br₂"}, {"series": "A molecule breaks one of its bonds on a bare surface (the etchant: Br₂)", "what_changes": "the surface and its site", "here": "bare bixbyite In₂O₃(111)"}], "method": {"slab": "The slab was cut from the bulk crystal, with 3 trilayers, of which the lowest is held. Its back is bare and relaxed. For this record DFT relaxed all but the 40 held atoms of the slab's 120 (In₄₈O₇₂), in a periodic cell of 14.32 by 14.32 Å at 120° (1.78 nm²) that is 25 Å high. The cell's sides and the held atoms' places were set beforehand, with our DFT code, another plane-wave PAW code.", "dft": "Plane-wave PAW DFT in VASP 6.6.1, with a cutoff of 500 eV, the Γ point alone, Gaussian smearing of 0.01 eV and a dipole correction. Each gas is one molecule in a box, at the same cutoff. The PAW datasets are VASP's Br_GW, In_d and O_GW_new, whose projectors are applied in real space on slabs. Structures were converged on r²SCAN+rVV10's own forces, to 0.03 eV/Å unless a doubt says otherwise, by our optimiser, in which a learned potential only chooses the next point. Each energy is then a single point from a fresh start, with its total moment held at a whole number. Where a closed shell on a slab had orbitals that polarise easily, or a narrow gap, a start with opposed moments was tried too, and a triplet if that won, if the gap was narrow or, in r²SCAN+rVV10, if one atom had filled and empty levels close together. A molecule with a small gap was tried at other total moments. Other methods began from r²SCAN+rVV10's moments, and on a slab kept an open shell's total. The lowest state is given, and that search can miss a lower one. The values in HSE06-D3(BJ), rev-vdW-DF2 and RPBE are such single points on r²SCAN+rVV10's structures, and not those methods' own minima or saddles. RPBE has no dispersion term, so can put a state that dispersion binds, as it does a large adsorbed molecule, far too high. Short launches in RPBE start each run, seed its spins, and print the charges of r²SCAN+rVV10's orbitals, which they then hold still. Their energies and forces, of which VASP can warn, aren't used. HSE06's exact exchange is on VASP's coarser grid (PRECFOCK = Fast), which by an estimate puts about 1% of such cases off by 0.02 to 0.05 eV, or over 10% of a small value.", "search": "Paths were searched with the potential PET-MAD (PET-MAD-S 1.6, learned from r²SCAN without spin), with D3(BJ) added. From 9 choices of reacting atoms it relaxed 112 poses with the bonds half made, tried to climb from 17 of them to saddles, and drove the bonds from 10 other starts, and found 13 paths, repeats included. 4 of the lowest paths were then tried in DFT. The record gives one that runs downhill from the gas if there is one, and otherwise the lowest, preferring those without side reactions. Each saddle has a negative curvature in DFT, and was followed down on both sides. A lower path, or another reaction altogether, may exist. Any barrier between the gas and the path's start wasn't searched for in DFT. Beside those counts, a second search from 39 new starts, with another learned potential, offered DFT two further paths. The lowest product was sought from poses of the whole gas, and then by 208 relaxations in another learned potential, with the fragments set down at random sites or as in like cases' products. DFT relaxed 3 of the forms that those searches gave. The times that are listed leave out those searches' runs on the potentials.", "zero_point_terms": "They are harmonic, from the vibrations of 10 atoms at and around the reacting bonds, with all the others held. DFT's are from central differences of 0.03 Å, which soften the turning of an X–H, so that a free H₂'s or HF's reads up to about 200i cm⁻¹. "}, "known_errors": ["This sort of step hasn't been checked against measurements. Where 17 saddles from the same search were set against experiments, mostly for small molecules on silicon and metals, r²SCAN+rVV10's energy from the gas was off by 0.38 eV on average (70% of their mean size), and too low in 16. These checks, and any counts of repeated searches, are from calculations in our DFT code, another code. The quickest 26 of 28 steps that were searched afresh in both codes had the same sort of outcome, though in one a search found only a part of the path. Their r²SCAN+rVV10 barriers and other energies differed by a mean 0.018 eV (under 2%), and by at most 0.05 eV but for two reaction energies (0.13 and 0.28 eV), whose searches probably found different products. The other 2 weren't compared.", "In a random 44 steps with a whole barrier, a harder search from another seed moved that by a mean 0.04 eV (3%), and lowered no highest saddle by over 0.05 eV, but in two it found only a barrier 0.3 or 0.5 eV (5 or 48%) higher. Of eight with a partial or stray path, it lowered one by 1.05 eV (75% of those barriers' mean). Of 11 with no barrier, it gave a saddle in one. ", "Energies are electronic ones, extrapolated to no smearing, with no zero-point, thermal or entropy terms and no spin–orbit coupling. They hold for this slab and coverage, and the slab's size wasn't varied for this case.", "The usual search tries only some starts, at nearby pairs of sites, so for a dissociation it can miss a much easier route, such as an attack from another side or by a farther atom."], "doubts": ["Some of these results are doubtful; see the notes after them."], "reacting_bonds": {"mechanism_searched": "One Br–Br bond parts. The halves were drawn towards open atoms of the surface, but are free to end anywhere, or to part further.", "site_and_mechanism": "with Br drawn to In and Br to O", "bonds_to_break": ["Br121–Br122"], "pairs_that_the_search_drew_together": ["In103–Br121", "O115–Br122"]}, "outcome": "One saddle was found on the path. The lowest product found is another form of Br (on 1 O) + Br (on 2 In).", "values": [{"quantity": "barrier", "definition": "The energy of the saddle less that of the adsorbed complex. The path itself starts 0.07 eV above the latter, and no barrier between those two was calculated.", "eV": {"r²SCAN+rVV10": 0.15, "HSE06-D3(BJ)": 0.19, "rev-vdW-DF2": 0.2, "RPBE": 0.32}, "agreement": "The slab's 3 methods with dispersion span 0.05 eV, or 33% of r²SCAN+rVV10's value.", "zero_point_term_to_add_eV": {"r²SCAN+rVV10": -0.01}}, {"quantity": "saddle's energy from the gas", "definition": "The energy of the saddle less that of the reactants apart. It's negative where the saddle lies below the gas's level.", "eV": {"r²SCAN+rVV10": -0.73, "HSE06-D3(BJ)": -0.61, "rev-vdW-DF2": -0.6, "RPBE": 0.29}, "agreement": "The slab's 3 methods with dispersion agree on the sign, and span 0.13 eV, or 18% of r²SCAN+rVV10's value. RPBE, without dispersion, has the opposite sign to r²SCAN+rVV10.", "zero_point_term_to_add_eV": {"r²SCAN+rVV10": 0.0}}, {"quantity": "reverse barrier", "definition": "The energy of the saddle less that of the path's end.", "eV": {"r²SCAN+rVV10": 0.84, "HSE06-D3(BJ)": 0.98, "rev-vdW-DF2": 0.71, "RPBE": 0.81}, "agreement": "The slab's 3 methods with dispersion span 0.27 eV, or 32% of r²SCAN+rVV10's value.", "zero_point_term_to_add_eV": {"r²SCAN+rVV10": -0.01}}, {"quantity": "adsorption energy", "definition": "The energy of the adsorbed complex less that of the reactants apart. It's negative where the gas binds, before it reacts. Only places near the reacting sites were searched.", "eV": {"r²SCAN+rVV10": -0.88, "HSE06-D3(BJ)": -0.8, "rev-vdW-DF2": -0.8, "RPBE": -0.02}, "agreement": "The slab's 3 methods with dispersion agree on the sign, and span 0.08 eV, or 9% of r²SCAN+rVV10's value.", "zero_point_term_to_add_eV": {"r²SCAN+rVV10": 0.02}}, {"quantity": "reaction energy", "definition": "The energy of the path's end less that of the reactants apart. It's negative where the step releases energy. The product is the minimum in which this path ends, and may not be the lowest.", "eV": {"r²SCAN+rVV10": -1.57, "HSE06-D3(BJ)": -1.58, "rev-vdW-DF2": -1.31, "RPBE": -0.52}, "agreement": "The slab's 3 methods with dispersion agree on the sign, and span 0.27 eV, or 17% of r²SCAN+rVV10's value. RPBE, without dispersion, has the same sign as r²SCAN+rVV10.", "zero_point_term_to_add_eV": {"r²SCAN+rVV10": 0.01}}, {"quantity": "reaction energy to the lowest product found", "definition": "The energy of the same bond's splitting, to the lowest product of a separate search over sites and conformers, which a learned potential proposed and DFT relaxed. No path to that product was calculated. This case's series take this value. In it Br121 is bonded to In103 and In99; Br122 is bonded to O118.", "eV": {"r²SCAN+rVV10": -1.92, "HSE06-D3(BJ)": -1.95, "rev-vdW-DF2": -1.61, "RPBE": -0.74}, "agreement": "The slab's 3 methods with dispersion agree on the sign, and span 0.34 eV, or 18% of r²SCAN+rVV10's value. RPBE, without dispersion, has the same sign as r²SCAN+rVV10."}], "rate_constants": {"about": "log₁₀ of rates in s⁻¹ over one saddle at one site, by harmonic transition-state theory. Each takes its method's energies, and r²SCAN+rVV10's quantum vibrations of the atoms that the zero-point terms cover, with those under 50 cm⁻¹ raised to that. The spread is that of the methods with dispersion. It isn't the whole error, since tunnelling, other paths, anharmonic motion and the other atoms' entropy are left out. None is given where a barrier is too low for the theory, or from a molecule that the method binds by under 3kT. They haven't been checked against measurements, and aren't rates of growth or etching.", "tables": [{"of": "From the adsorbed complex over the saddle. The molecule can desorb instead, so this doesn't rank gases by how readily they react.", "rates": [{"celsius": 25, "log10_per_second": {"r²SCAN+rVV10": 9.9, "HSE06-D3(BJ)": 9.2, "rev-vdW-DF2": 8.9, "RPBE": null}, "spread_in_decades": 1.0}, {"celsius": 250, "log10_per_second": {"r²SCAN+rVV10": 10.9, "HSE06-D3(BJ)": 10.6, "rev-vdW-DF2": 10.4, "RPBE": null}, "spread_in_decades": 0.5}, {"celsius": 600, "log10_per_second": {"r²SCAN+rVV10": 11.5, "HSE06-D3(BJ)": 11.3, "rev-vdW-DF2": 11.2, "RPBE": null}, "spread_in_decades": 0.3}]}, {"of": "Backwards from the path's end over the saddle.", "rates": [{"celsius": 25, "log10_per_second": {"r²SCAN+rVV10": -2.0, "HSE06-D3(BJ)": -4.3, "rev-vdW-DF2": 0.2, "RPBE": -1.5}, "spread_in_decades": 4.5}, {"celsius": 250, "log10_per_second": {"r²SCAN+rVV10": 4.1, "HSE06-D3(BJ)": 2.8, "rev-vdW-DF2": 5.3, "RPBE": 4.3}, "spread_in_decades": 2.5}, {"celsius": 600, "log10_per_second": {"r²SCAN+rVV10": 7.3, "HSE06-D3(BJ)": 6.5, "rev-vdW-DF2": 8.0, "RPBE": 7.5}, "spread_in_decades": 1.5}]}]}, "notes": ["In the potential, 3 of the 13 paths that were found reached the product with no saddle."], "states": {"about": "All of these are r²SCAN+rVV10's, unless a key names another method. An atom's number is its place in the cell, and a bonded neighbour is any atom within about 1.3 times the sum of the covalent radii, which at a saddle can be a mere contact. Energies count from the surface before the step, with any arriving gas far away. An imaginary wavenumber is from DFT's curvature along a direction that the optimiser's model gave, so its size is roughly a lower limit. A slab's gap and edges are those of the whole thin slab at its k-points, surface states and underside included, so they aren't the material's own. Where a molecule has no bound empty level, its LUMO is a state of its box. The dipole is the whole cell's, and is positive where its positive end is on top. Bader's charges are from VASP's smooth valence density, in basins that critic2 found, and in tests lay up to 0.23 e from those of our DFT code (about 6% of Si's, and 10% of H's). ", "in_order": [{"state": "the surface before the step", "is": "a minimum", "bonded_neighbours_Å": {"In103": "O118 2.11, O83 2.14, O115 2.16, O85 2.16, O88 2.17", "O115": "In106 2.10, In103 2.16, In98 2.16"}, "bader_charges_e": {"In103": 1.86, "O115": -1.24}, "gap_eV": {"r²SCAN+rVV10": 1.39, "HSE06-D3(BJ)": 2.35}, "band_edges_from_the_vacuum_eV": {"r²SCAN+rVV10": {"highest_filled": -6.52, "lowest_empty": -5.13}, "HSE06-D3(BJ)": {"highest_filled": -7.22, "lowest_empty": -4.87}}, "dipole_e_Å": -0.04}, {"state": "the arriving gas", "is": "a molecule of Br₂", "lengths_Å": {"Br121–Br122": 2.29}, "bonded_neighbours_Å": {"Br121": "Br122 2.29", "Br122": "Br121 2.29"}, "bader_charges_e": {"Br121": 0.0, "Br122": 0.0}, "homo_lumo_gap_eV": {"r²SCAN+rVV10": 2.64, "HSE06-D3(BJ)": 3.7}}, {"state": "the adsorbed complex", "is": "a minimum off the path, the lowest that was found with the gas whole, which may lie at another site", "energy_eV": -0.88, "lengths_Å": {"Br121–Br122": 2.38, "Br122–In97": 2.79, "Br121–In99": 3.29}, "bonded_neighbours_Å": {"In97": "O90 2.09, O71 2.15, O114 2.17, O85 2.18, O91 2.20, Br122 2.79", "In99": "O113 2.09, O88 2.14, O77 2.17, O109 2.17, O90 2.27", "Br121": "Br122 2.38", "Br122": "Br121 2.38, In97 2.79"}, "bader_charges_e": {"In97": 1.88, "In99": 1.88, "Br121": -0.1, "Br122": 0.04, "sum over the atoms from the gas": -0.07}, "gap_eV": {"r²SCAN+rVV10": 1.19, "HSE06-D3(BJ)": 2.23}, "dipole_e_Å": 0.05, "other_bonds_since_the_reactants": "In97–Br122 formed"}, {"state": "the path's start", "is": "a minimum", "energy_eV": -0.81, "lengths_Å": {"Br121–Br122": 2.42, "In103–Br121": 4.35, "O115–Br122": 2.43}, "other_bonds_since_the_reactants": "In99–Br121, In103–Br122 and In106–Br122 formed"}, {"state": "the saddle", "is": "a saddle", "energy_eV": -0.73, "lengths_Å": {"Br121–Br122": 2.69, "In103–Br121": 3.93, "O115–Br122": 2.08}, "bonded_neighbours_Å": {"In103": "O85 2.10, O118 2.10, O83 2.12, O88 2.12, O115 2.57, Br122 2.73", "O115": "Br122 2.08, In106 2.19, In98 2.24, In103 2.57", "Br121": "Br122 2.69, In99 2.86", "Br122": "O115 2.08, Br121 2.69, In103 2.73, In106 2.96"}, "bader_charges_e": {"In103": 1.86, "O115": -1.03, "Br121": -0.39, "Br122": 0.11, "sum over the atoms from the gas": -0.28}, "gap_eV": {"r²SCAN+rVV10": 1.39, "HSE06-D3(BJ)": 2.36}, "dipole_e_Å": -0.22, "other_bonds_since_the_reactants": "In99–Br121 and In106–Br122 formed"}, {"state": "the path's end", "is": "a minimum", "energy_eV": -1.57, "lengths_Å": {"Br121–Br122": 4.07, "In103–Br121": 2.8, "O115–Br122": 1.85}, "bonded_neighbours_Å": {"In103": "O118 2.10, O85 2.12, O88 2.15, O83 2.19, O115 2.41, Br121 2.80", "O115": "Br122 1.85, In106 2.27, In98 2.38, In103 2.41", "Br121": "In99 2.80, In103 2.80", "Br122": "O115 1.85"}, "bader_charges_e": {"In103": 1.88, "O115": -0.98, "Br121": -0.59, "Br122": 0.26, "sum over the atoms from the gas": -0.33}, "gap_eV": {"r²SCAN+rVV10": 1.38, "HSE06-D3(BJ)": 2.35}, "dipole_e_Å": -0.14, "other_bonds_since_the_reactants": "In99–Br121 formed"}]}, "structures": {"about": "Positions in Å of the reacting groups and the atoms that hold them, with the vacuum along +z. The minima and saddles are r²SCAN+rVV10's. The slab is periodic in its plane, so two bonded atoms may be printed a cell apart.", "the path's start": "O83 12.69 0.99 11.93; O85 10.65 -1.74 12.11; O88 9.08 0.73 12.33; In98 12.84 2.97 12.90; In99 7.10 0.05 12.94; In103 11.05 0.16 13.01; In106 8.93 2.88 13.10; O115 10.92 2.29 13.73; O118 12.56 -0.96 13.98; Br121 7.90 -0.49 15.95; Br122 9.70 1.05 15.43", "the saddle": "O83 12.62 1.02 11.97; O85 10.64 -1.78 12.10; O88 9.14 0.78 12.33; In98 12.86 2.99 12.90; In99 7.16 0.02 13.03; In103 11.03 0.08 13.00; In106 8.88 2.93 13.08; O115 10.89 2.50 13.85; O118 12.56 -0.98 13.96; Br121 8.19 -0.72 15.60; Br122 9.99 1.24 15.24", "the path's end": "O83 12.51 1.01 12.02; O85 10.66 -1.76 12.09; O88 9.16 0.86 12.31; In98 12.88 2.98 12.82; In99 7.19 0.00 13.01; In103 10.94 0.04 13.19; In106 8.81 2.92 13.07; O115 10.85 2.34 13.89; O118 12.58 -0.99 14.01; Br121 8.98 -0.75 15.03; Br122 10.94 2.75 15.70"}, "notes_on_the_results": {"doubts": ["Another proposed path, which might be lower, came to nothing in DFT. It reacted in another way first.", "One of the potential's lowest adsorbed complexes reacted as DFT relaxed it, by this step or another, so there may be a way with no barrier."]}, "run_times": ["search for the step's paths with the learned potential PET-MAD and D3(BJ) (122 atoms): 3,926 s on 16 vCPUs (AMD EPYC).", "starts for a second search with the learned potential PET-MAD and D3(BJ) (122 atoms): 390 s on 8 vCPUs (AMD EPYC).", "searches for saddles and their ends with a learned potential, and not DFT (122 atoms): 168 s on one shared H100.", "single points on a second search's paths with the learned potential PET-MAD and D3(BJ) (122 atoms): 63 s on 4 vCPUs (Intel Xeon).", "r²SCAN+rVV10 relaxation in VASP, with the learned potential PET-MAD choosing the steps, 7 runs (120 to 122 atoms): 763 to 4,694 s each on 32 vCPUs (AMD EPYC, Intel Xeon).", "r²SCAN+rVV10 single point in VASP, after a rough start in RPBE, 10 runs (120 to 122 atoms): 480 to 2,175 s each on 32 vCPUs (AMD EPYC, Intel Xeon).", "r²SCAN+rVV10 relaxation of a molecule in VASP, with the learned potential PET-MAD choosing the steps (2 atoms): 223 s on 8 vCPUs (AMD EPYC).", "r²SCAN+rVV10 single point of a molecule in VASP, after a rough start in RPBE (2 atoms): 199 s on 8 vCPUs (AMD EPYC).", "r²SCAN+rVV10 search for saddles and their ends in VASP, with the learned potential PET-MAD choosing the steps (122 atoms): 52,174 s on 32 vCPUs (AMD EPYC).", "rev-vdW-DF2 single point in VASP, after a rough start in RPBE, 5 runs (120 to 122 atoms): 327 to 1,132 s each on 16 vCPUs (AMD EPYC).", "RPBE single point in VASP, after a rough start in RPBE, 5 runs (120 to 122 atoms): 465 to 1,048 s each on 16 vCPUs (AMD EPYC, Intel Xeon).", "HSE06-D3(BJ) single point in VASP, after a rough start in RPBE, 5 runs (120 to 122 atoms): 1,427 to 6,141 s each on 32 vCPUs (AMD EPYC, Intel Xeon).", "rev-vdW-DF2 single point of a molecule in VASP, after a rough start in RPBE (2 atoms): 129 s on 8 vCPUs (Intel Xeon).", "RPBE single point of a molecule in VASP, after a rough start in RPBE (2 atoms): 41 s on 8 vCPUs (AMD EPYC).", "HSE06-D3(BJ) single point of a molecule in VASP, after a rough start in RPBE (2 atoms): 54 s on 8 vCPUs (Intel Xeon).", "r²SCAN+rVV10 force constants by finite differences in VASP, 4 runs (120 to 122 atoms): 10,605 to 16,457 s each on 32 vCPUs (AMD EPYC).", "r²SCAN+rVV10 force constants by finite differences in VASP (2 atoms): 281 s on 8 vCPUs (AMD EPYC)."]}